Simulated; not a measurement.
{"formula": "K2Ca(CO3)2", "space_group": "R-3m", "property": "relaxed structure and ground state", "method": {"name": "LDA", "program": "dft", "in_general": "The crystal is relaxed with density functional theory in a plane-wave PAW code, using LDA, the local density approximation, with spin. DFT starts from a learned potential's guess (PET-MAD or PET-OMat) where that lies near the starting structure, and from the starting structure too where the guess goes far. A few collinear magnetic orders are tried wherever a moment survives, and the relaxation keeps the starting symmetry unless such an order lowers it. All this is at 0 K, for perfectly ordered crystals, without zero-point energy, spin–orbit coupling, a Hubbard U or long-range dispersion forces.", "caveats": ["Its PAW files were made for PBE, and in tests two programs' LDA formation energies typically differed by 0.01 eV per atom, and by 0.02 in oxides."]}, "values": {"volume_Å3_per_atom": 12.77, "density_g_per_cm3": 2.82, "formation_energy_eV_per_atom": -2.311, "band_gap_eV": 4.37, "least_direct_gap_eV": 4.37, "magnetic_order": "none"}, "structure": {"cell": {"a": 5.287, "c": 17.406}, "sites": [["K", "6c", 0, 0, 0.208], ["Ca", "3a", 0, 0, 0], ["C", "6c", 0, 0, 0.414], ["O", "18h", 0.1401, 0.8599, 0.5856]], "relaxed_in": "LDA", "starting_structure": "a measured one from the Crystallography Open Database", "before_relaxation": {"space_group": "R-3m", "cell": {"a": 5.382, "c": 18.156}, "sites": [["K", "6c", 0, 0, 0.2093], ["Ca", "3a", 0, 0, 0], ["C", "6c", 0, 0, 0.4117], ["O", "18h", 0.1378, 0.8622, 0.5875]]}}, "measured": ["Measured at an unlisted temperature: a = 5.382 Å and c = 18.156 Å (Effenberger and Langhof, Acta Crystallographica C, 1984; COD 9016684). The relaxed volume is 7.5% smaller. In the measured cell, the relaxed fractional coordinates put every atom within 0.05 Å of its measured place."], "notes_on_the_results": {"notes": ["Relaxed K₂Ca(CO₃)₂: space group R-3m, 11 atoms in the primitive cell, 12.77 Å³ per atom, 2.82 g/cm³", "Neighbours: K has 9 O (6 at 2.76 and 3 at 2.83 Å), 4 C (3 at 3.15 and 1 at 3.59 Å) and 3 K at 3.37 Å [3 more C at 3.77 Å]. Ca has 6 O at 2.26 Å [CaO₆ octahedron, angles 85 to 95°]. C has 3 O at 1.28 Å and 4 K (3 at 3.15 and 1 at 3.59 Å). O has 1 C at 1.28 Å, 1 Ca at 2.26 Å and 3 K (2 at 2.76 and 1 at 2.83 Å). The shortest K–Ca distance is 3.62 Å.", "Formation energy: −2.311 eV per atom, from bcc K (space group Im-3m), fcc Ca (space group Fm-3m), graphite (space group P6_3/mmc) and O₂ molecules.", "Magnetism: no moments survive from a start with parallel spins.", "Band gap (LDA): 4.37 eV, direct, at Γ."]}, "run_times": {"this_calculation": ["LDA single point, 2 runs (11 atoms): 4 s (108 k-points, spin-polarised) and 4 s (245 k-points) on 4 vCPUs (AMD EPYC).", "LDA relaxation (11 atoms, 108 k-points, 8 steps): 5 s on 4 vCPUs (AMD EPYC).", "LDA single point with band energies, 2 runs (11 atoms, 108 k-points): 3 s (bands at 13 k-points) and 5 s (bands at 60 k-points) on 4 vCPUs (AMD EPYC).", "Together these used 84 vCPU-seconds."]}}